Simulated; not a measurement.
{"formula": "PdAuAl", "space_group": "Cmcm", "property": "orbital make-up of the electronic states", "method": {"name": "r²SCAN, with Löwdin's projections of the states", "program": "our DFT code", "known_error": "In our tests on 61 crystals, our DFT code and VASP agreed within 0.05 eV on a centre and 1 point on a share nine times in ten, but another choice of orbitals often changes a share by 10 to 60% of itself, and typically moves a centre by 0.1 eV, or by 0.3 for an early metal's d and 0.7 for a metal's p."}, "notes": ["Our DFT code projects the states on free atoms' orbitals, made orthogonal by Löwdin's method, and our own script averages over energy, so counts and shares are approximate.", "A shell's centre is the mean energy of the middle 80% of its filled states, over all its element's atoms, and its marks are the means around their 10% and 90% points. Its count includes its share of the bonds, so a formally empty shell has one too.", "Energies are from the Fermi level, and states are counted down to −12 eV, or −17 for Al 3p. A shell may have gaps between its marks, so its centre is a mean and needn't be a level. Weight in a distant band can pull a mark far out, and the centre too.", "Densities of states are of both spins, and are converged to about 5%, except beside narrow peaks and in dips. Those at the Fermi level are averaged over about 0.1 eV, so beside a steep edge they take in its tail.", "The rest of the states lies in shells that aren't named, such as most elements' outer s, or in no orbital, as between the atoms. Most metals' empty p shells aren't projected on, so their neighbours' counts and shares take in part of that weight.", "These states are calculated without spin–orbit coupling, which would split Au 5d."], "values": {"filled_shells": {"Pd 4d": {"electrons_per_atom": 9.4, "centre_eV": -3.31, "lower_mark_eV": -5.7, "upper_mark_eV": -1.9}, "Au 5d": {"electrons_per_atom": 9.6, "centre_eV": -5.42, "lower_mark_eV": -6.9, "upper_mark_eV": -3.0}, "Al 3p": {"electrons_per_atom": 2.3, "centre_eV": -4.61, "lower_mark_eV": -8.3, "upper_mark_eV": -0.8}}, "states_at_the_fermi_level_per_eV_per_atom": 0.27, "mean_states_per_eV_per_atom_in_ranges_from_the_fermi_level": {"−1.5 to 0 eV": 0.34, "−0.3 to 0 eV": 0.28, "0 to 0.3 eV": 0.26, "0 to 1.5 eV": 0.25}, "shares_at_the_fermi_level_percent": {"Al 3p": 35, "Pd 4d": 23, "Au 5d": 9, "the rest": 33}, "states_at_the_fermi_level_per_eV_per_atom_of_its_element": {"Pd 4d": 0.19, "Au 5d": 0.073, "Al 3p": 0.28}}, "structure": {"cell": {"a": 4.338, "b": 9.723, "c": 4.356}, "sites": [["Pd", "4c", 0, 0.105, 0.25], ["Au", "4c", 0, 0.4038, 0.25], ["Al", "4c", 0, 0.7511, 0.25]], "relaxed_in": "r²SCAN", "starting_structure": "a calculated one from the Alexandria database"}, "ground_state": {"method": "r²SCAN", "program": "our DFT code", "energy_above_hull_meV_per_atom": 39, "magnetic_order": "none"}, "notes_on_the_results": {"notes": ["Within 1.5 eV of the Fermi level the density of states, per eV and atom and averaged over about 0.1 eV, is highest (0.44) at the lower end of that range. Within 1.5 eV of the Fermi level it is lowest (0.23) at the upper end of that range.", "The remaining notes are on the crystal's structure and ground state.", "The crystal lies 39 meV per atom above another structure of this formula, one built by analogy with a form of PdAuGa, in space group P-62m."]}, "run_times": {"this_property": ["Our DFT code, r²SCAN single point with density of states (6 atoms, 648 k-points, 4,335-point k-mesh for the density of states): 8 s on 16 vCPUs (AMD EPYC)."]}}